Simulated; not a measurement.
{"formula": "CuBSeS", "space_group": "Cc", "property": "point defect", "of": {"defect": "Se on S's site"}, "method": {"name": "HSE06 supercell at one k-point, with the atoms held where r²SCAN left them after a search in PBEsol, and corrected for its size", "program": "VASP 6.6.1, with our DFT code for the band gap and the permittivities, and pydefect 0.10.1 for the correction"}, "notes": ["Charges from +2 to −2 were calculated, in a supercell of 64 atoms whose images lie 10.3 Å apart. There, at one mean-value k-point, away from Γ, VASP relaxed 17 defect structures with PBEsol, and then, with r²SCAN, the best at each charge that the defect held. A relaxation stops, often at its first step in the second functional, once it is predicted to gain under 4 meV more in the first or 8 meV in the second, and that gain is counted. One that runs out of steps may have up to 50 meV left. The size correction (after Kumagai and Oba) uses a static permittivity of 9.3 to 9.8 by axis.", "VASP then ran HSE06 on one of the defect's structures and on the perfect cell, with the atoms held. Those are the states that were stable in r²SCAN or might become so, and the hybrid hasn't tested any other charge. The valence-band top is the perfect cell's highest level, moved by r²SCAN's step from its k-point to the true top, and the gap of 2.4 eV is HSE06's by our DFT code.", "An electron that might trap itself beside it wasn't sought. Only the nearest neighbours are listed, so longer bonds may be left out.", "The remaining notes are on the crystal's structure and ground state.", "r²SCAN puts Cu's and Ag's filled d levels too high, so such a compound's gap is typically 0.6 to 1.1 eV too narrow, and can close."], "structure": {"cell": {"a": 7.272, "b": 7.272, "c": 5.846, "beta": 127.08}, "sites": [["Cu", "4a", 0, 0.137, 0], ["B", "4a", 0.0228, 0.385, 0.5011], ["Se", "4a", 0.165, 0.1479, 0.7502], ["S", "4a", 0.1161, 0.4019, 0.2516]], "relaxed_in": "r²SCAN", "starting_structure": "a calculated one from the Open Quantum Materials Database"}, "values": {"host_band_gap_eV": 2.37, "stable_charges": [0], "transition_levels": []}, "ground_state": {"method": "r²SCAN", "program": "our DFT code", "energy_above_hull_meV_per_atom": 35, "magnetic_order": "none"}, "notes_on_the_results": {"notes": ["The defect is neutral at every Fermi level, with no level found in the gap. No positive state was found to be stable in the gap. No negative state was found to be stable in the gap.", "Counting from the valence-band top, the study from r²SCAN's energies, in the same gap, has no level in the gap.", "At a charge of 0, it has 2 B at 2.07 Å and 2 Cu at 2.36 Å, where S had 2 B at 1.95 Å and 2 Cu at 2.26 Å."], "on_the_method": {"known_error": "This sort of defect wasn't checked systematically, but donors' levels deeper than 0.1 eV were 0.3 eV from measured ones on average, and anion vacancies' 0.5 eV."}}, "run_times": {"this_property": ["Our DFT code, r²SCAN single point (8 atoms, 75 k-points): 12 s on 4 vCPUs (AMD EPYC).", "Our DFT code, HSE06 single point with band energies (8 atoms, 75 k-points, bands at 2 k-points): 49 s on 16 vCPUs (AMD EPYC).", "Our DFT code, r²SCAN single point with band energies (8 atoms, 150 k-points, bands at 4 k-points): 15 s on 4 vCPUs (AMD EPYC).", "Our DFT code, r²SCAN DFPT Γ-point phonons, permittivity and Born charges with their ground state (8 atoms, 120 k-points, further k-points of its own for the field's response): 44 s on 16 vCPUs (AMD EPYC).", "pydefect, finite-size charge corrections, 15 runs: 2 to 4 s each on 4 vCPUs, summing to 33 s.", "Its runs, timed or not, include those on the perfect crystal, and the semilocal search for the defect's structures."]}}